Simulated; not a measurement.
{"formula": "Sr2IrAu3Ge4", "space_group": "P-4m2", "property": "Mössbauer parameters", "of": {"nucleus": "193Ir"}, "method": {"name": "r²SCAN", "program": "dft", "known_error": "These runs use's own PAW data, which differ from the ground state's."}, "notes": ["Spin–orbit coupling is left out, which can move the gradients at and beside Ir and Au. In our tests it moved some heavy elements' by next to nothing, and Bi's in Bi₂Se₃ by over half."], "values": {"sites": {"Ir": {"isomer_shift_mm_per_s": -0.37, "quadrupole_splitting_mm_per_s": -0.61, "Vzz_1e21_V_per_m2": -3.98, "asymmetry": 0, "Vzz_axis": "along c"}}}, "structure": {"cell": {"a": 4.428, "c": 10.612}, "sites": [["Sr", "2g", 0, 0.5, 0.2475], ["Ir", "1a", 0, 0, 0], ["Au", "1b", 0.5, 0.5, 0], ["Au", "2g", 0, 0.5, 0.6373], ["Ge", "1c", 0.5, 0.5, 0.5], ["Ge", "1d", 0, 0, 0.5], ["Ge", "2g", 0, 0.5, 0.8803]], "relaxed_in": "r²SCAN", "starting_structure": "a calculated one from the Alexandria database"}, "ground_state": {"method": "r²SCAN", "program": "dft", "energy_above_hull_meV_per_atom": 73, "magnetic_order": "none"}, "notes_on_the_results": {"notes": ["The parameters are for atoms at rest. Velocities are for the γ ray of 73 keV. The splitting has the sign of eQVzz, for the ground level's tabulated quadrupole moment Q of +751 mb (Stone, IAEA, INDC(NDS)-0833, 2021).", "By Löwdin's projections in the DFT code, Ir's d orbitals hold 8.16 electrons, and dxy + dx²−y² − (dxz + dyz)/2 − dz² is −0.14, with z along the axis of Vzz. These counts move charge from anions to cations, so they compare only between sites with like neighbours, and to about 0.03 electron. A positive imbalance makes Vzz more positive, but uneven p orbitals, which aren't counted, often outweigh it.", "The isomer shift is against Ir metal, from the density at the nucleus by a straight line that is fitted to the measured shifts of 7 sites. So few sites make the known error itself unsure, and five of them are complex ions, which we calculated in salts of our own choice."]}, "run_times": {"this_property": ["r²SCAN single point with electric field gradients (10 atoms, 1,960 k-points): 3.6 min on 4 vCPUs (Intel Xeon).", "r²SCAN single point with electric field gradients on a coarser k-mesh as a check (10 atoms, 968 k-points): 99 s on 4 vCPUs (Intel Xeon).", "r²SCAN single point (10 atoms, 512 k-points): 35 s on 4 vCPUs (AMD EPYC).", "Together these used 23 vCPU-minutes."]}}